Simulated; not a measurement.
{"formula": "CaAu3Ga", "space_group": "Pa-3", "property": "dilute substitutional solute", "of": {"solute": "Al"}, "method": {"name": "r²SCAN supercell, relaxed in a fixed cell and corrected for its strain", "program": "dft", "known_error": "In pure non-magnetic metals, plain r²SCAN missed 22 measured heats of solution by 0.13 eV on average and up to 0.5, 32 changes of volume by 0.6 Å³ and up to 3.8, with transition metals' the worst, and 18 bindings with a vacancy by 0.07 eV and up to 0.2, and all three heats at saturation were 0.3 to 0.7 eV too high; no compound was checked."}, "notes": ["One atom of Al took the place of one of Ga or Ca or Au in a supercell of 80 atoms that repeats every 13.0 Å, and the atoms were relaxed in the fixed cell. Each of three unlike sites was calculated.", "The values leave out spin–orbit coupling."], "values": {"replaces": "Ga", "heat_of_solution_from_its_element_eV": -0.85, "chemical_potential_of_the_replaced_atom_for_that_heat_from_its_element_eV": -0.59, "heat_of_solution_at_saturation_eV": 0.03, "change_of_volume_Å3_per_solute_atom": -1.4}, "structure": {"cell": {"a": 9.196}, "sites": [["Ca", "8c", 0.1103, 0.1103, 0.1103], ["Au", "24d", 0.0711, 0.737, 0.1327], ["Ga", "8c", 0.384, 0.384, 0.384]], "relaxed_in": "r²SCAN", "starting_structure": "a measured one from the Crystallography Open Database"}, "ground_state": {"method": "r²SCAN", "program": "dft", "energy_above_hull_meV_per_atom": 0, "magnetic_order": "none"}, "notes_on_the_results": {"notes": ["Its heat of solution on Ga is −0.85 eV, counted from fcc Al (space group Fm-3m), so dissolving it gives off heat. That is for the growth of the host that favours the solute most, with a chemical potential, counted from the element at 0 K, of −0.59 eV for Ga, in equilibrium with solid CaAu₂ from the Materials Project and solid Ca₂Au₇ (structure by analogy). The heat would be −0.11 eV on Ca and 0.04 eV on Au, in the growth that favours each. So those differences needn't be site preferences. The Al prefers the site of Ga to that of Au by 1.05 eV where the host is grown poorest in Ga, the site of Ga to that of Ca by 0.61 eV where it is poorest in Ca, and the site of Ga to that of Au by 0.74 eV where it is poorest in Au. At saturation the heat on Ga is 0.03 eV, with chemical potentials, counted from the elements at 0 K, of −0.79 eV for Al and −0.49 eV for Ga, in equilibrium with solid Ca₂Au₉Al₃ from Alexandria, solid Ca₂Au₆Al₃ from OQMD and solid CaAu₂ from the Materials Project. That heat depends on how stable solid Ca₂Au₉Al₃ and solid Ca₂Au₆Al₃ really are, for which only a predicted structure was used. The higher the heat at saturation, the less dissolves.", "With the Al on Ga, relaxing moves the nearest atoms: 6 Au by 0.04 Å inwards on average. The Al ends 0.13 Å off the site, and as nearest neighbours has 6 Au at 2.54 to 2.72 Å. By the cell's stress and the host's bulk modulus, each atom of Al would shrink the crystal by 1.4 Å³, or 7% of a mean atom's volume. The solute is set against the supercell relaxed without it, which lies 0.03 eV above the undistorted crystal. This state has no moments, and no run started with one on the solute.", "On Ca the Al would change the volume by −4.5 Å³, ends 0.74 Å off the site, and has 6 Au at 2.67 to 2.76 Å. On Au it would change the volume by −3.5 Å³, ends 0.51 Å off the site, and has 5 Au at 2.58 to 2.76 Å and 2 Ga at 2.82 to 2.88 Å.", "No site between the atoms was calculated. Each cell was relaxed again after the Al had been pushed 0.3 Å off its place, so that no symmetry could hold it. That gained no more than 0.02 eV. A lower form may still have been missed. Zero-point motion and the entropy of vibrations are left out."]}, "run_times": {"this_property": ["Choice of a supercell: 1 s on 16 vCPUs (AMD EPYC).", "r²SCAN single point, 9 runs: from 27 s (40 atoms, 250 k-points) to 14 min (80 atoms, 5×5×5 k-mesh) on 16 vCPUs, summing to 40 min.", "r²SCAN relaxation in a fixed cell, 9 runs (80 atoms, 2×2×2 k-mesh): from 30 s (5 steps) to 5.6 min (6 steps) on 16 vCPUs, summing to 16 min.", "Together these used 15 vCPU-hours.", "Its runs, timed or not, include those on the perfect crystal, but not any shared ones behind its elements' energies and its competing phases."]}}